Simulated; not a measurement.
{"material": "rutile TiO₂ with 1 Al for Ti and 1 Ta for Ti in 8 formula units, in the lowest arrangement found, as a (110) film at +2% biaxial strain", "wanted": "its permittivity, soft modes and gap, as a capacitor's dielectric", "series": ["rutile TiO₂ with 1 Al for Ti and 1 M for Ti in 8 formula units, in the lowest arrangement found, as a (110) film at +2% biaxial strain: M changes", "rutile TiO₂ with 1 Al for Ti in 8 formula units, made neutral, in the lowest arrangement found, as a (110) film at +2% biaxial strain: what makes it neutral changes", "rutile TiO₂ with 1 Al for Ti and 1 Ta for Ti in 8 formula units, in the lowest arrangement found, as a (110) film under biaxial strain: the strain changes", "rutile TiO₂ with 1 Al for Ti and 1 Ta for Ti in 8 formula units, in the lowest arrangement found, as a (hkl) film at +2% biaxial strain: the film's plane changes"], "method": "Plane-wave PAW DFT in VASP 6.6.1 (a patched build, r10), at 0 K and without spin, in a neutral periodic cell, Ti₆AlTaO₁₆. It has a cutoff of 600 eV, mostly the GW potentials, a correction for Pulay stress, and 16 k-points, moved a quarter of a step off Γ. The learned potential PET-MAD relaxed all 4 distinct arrangements of the added and missing atoms, and the film keeps the stress-free cell's. It then searched for distortions from 33 shaken starts, and PBEsol relaxed its lowest minimum. As the cell repeats, its added Al and Ta atoms form endless rows of sites under 4.7 Å apart. Each functional relaxed the atoms and the lattice itself, and went on downhill wherever a vibration at Γ was unstable, alone or with a strain, whose stiffness was taken from the learned potential. So only distortions with this cell's period were tried. The film is a bulk cell with no surfaces, which can stretch and shear out of its plane. Its strain is counted from the stress-free cell's lattice in the same functional, with the shear that its dopants' order gives it, and is positive in tension. Force constants are by central differences: along all 69 directions in PBEsol, and along the soft and polar ones (15 in r²SCAN+rVV10 and 16 in the LDA) in the others, with PBEsol's between the rest. Optical permittivities and Born charges are by perturbation theory, which VASP doesn't have for meta-GGAs. So each permittivity that is labelled r²SCAN+rVV10 has that functional's structure and forces, but PBEsol's optical part and Born charges on that structure. For fields of 1 MV/cm, the atoms are relaxed at fixed strain under the field's forces on their zero-field Born charges, with the symmetry that the field leaves. Gaps are on a finer mesh through Γ. A hybrid's is for the r²SCAN+rVV10 structure, as PBEsol's gap there plus the hybrid's change from it on a coarse mesh. The dielectric-dependent hybrid is PBE0 with its share of exact exchange set to 1 over PBEsol's mean optical permittivity there.", "definitions": "Permittivities are relative and at fixed strain, for one domain with classical ions at 0 K, and have no part from moving walls, hopping defects or carriers. a, b and c are the conventional axes of the ideal rutile structure, as this cell deforms them. Where it shears them, values along a, b and c are along the three perpendicular directions that lie nearest to them. A mean is a third of the trace. A numerical range is for every force constant being 0.1 eV/Å² stiffer or softer, and a permittivity is given as over a value where a direction that carries a dipole is too flat to resolve. The permittivity between two fields is the change in electric displacement over the change in field, each applied to the relaxed cell. An axis's soft mode is the lowest transverse vibration that gives at least a tenth of the ions' permittivity along it, or else the one that gives most. Where several give about a tenth, a slight change in the forces can change which that is. Even with no strain, a film's plane can split equal vibrations, and so their share. A negative frequency is an imaginary one. A polar distortion is one that allows a polarisation which the ions on their ideal sites wouldn't, and may be only a dopant's off-centring. Shifts are from the nearest ideal sites, less the anions' mean shift. Their polarisation has no part from the electrons, and includes that of the atoms that move around a dopant or vacancy, which isn't ferroelectricity. Space groups hold within 0.012 Å, and coordinations are Hoppe's effective ones. A cell's framework is the bonds of the cations on Ti's sites, up to 1.3 times each one's mean length. The cell counts as its phase while it keeps most of the ideal framework's bonds, gains few others, and keeps roughly its shape, so it may be tilted, distorted, or rebuilt around a dopant.", "known_errors": ["Against measurements, where the first method is judged by marks that were set beforehand. In these checks alone, a cell with any polar distortion counts as having a 1/ε of 0, since none of the measured crystals is ferroelectric.", "1/ε of rutile, anatase, SnO₂ and GeO₂ at room temperature, in r²SCAN+rVV10, PBEsol and the LDA: 7 values are off by a mean 27%, 31% and 21%, or with signs −23%, −31% and −19% (mark 20%). That misses.", "1/ε of rutile, titanates and BaZrO₃ under 50 K, in r²SCAN+rVV10, PBEsol and the LDA: 6 values are off by a mean 32%, 49% and 31%, or with signs −27%, −49% and −2.7% (mark 20%). That misses.", "1/ε between undoped oxides or their axes, in r²SCAN+rVV10, PBEsol and the LDA: 20 changes are off by 23%, 24% and 26% of their mean size (mark 50%); the sign is right in 20, 20 and 20 of 20 (mark 80%). That passes. Scored again afterwards, with each polar cell's own permittivity: 20 changes are off by 24%, 26% and 26% of their mean size; the sign is right in 20, 19 and 20 of 20.", "1/ε with doping or alloying, in rutile, perovskites and MgO, where Al in rutile has only a sign, in r²SCAN+rVV10, PBEsol and the LDA: 7 changes are off by 132%, 122% and 136% of their mean size (mark 50%); the sign is right in 8, 5 and 7 of 10 (mark 80%). That misses. Scored again afterwards, with each polar cell's own permittivity: 7 changes are off by 62%, 72% and 63% of their mean size; the sign is right in 8, 6 and 7 of 10.", "Anatase's soft mode under strain, with no measurement on strained rutile, in r²SCAN+rVV10, PBEsol and the LDA: 3 changes are off by 113%, 121% and 62% of their mean size (mark 50%); the sign is right in 3, 3 and 3 of 3 (mark 100%). That misses.", "SrTiO₃'s permittivity between ±1 MV/cm at room temperature, from a fit that is probably extrapolated, and which of two directions in rutile a field lowers more, in r²SCAN+rVV10, PBEsol and the LDA: 1 value is off by 39%, 54% and 17%, or with signs 39%, 54% and 17% (mark 30%); the sign is right in 1, 1 and 1 of 1 (mark 100%). That misses.", "Undoped oxides' soft modes at room temperature, in r²SCAN+rVV10, PBEsol and the LDA: 11 values are off by a mean 17%, 27% and 15%, or with signs −14%, −27% and −9% (mark 15%). That misses.", "Lattice constants from rutile to RuO₂, IrO₂ and SnO₂, in r²SCAN+rVV10, PBEsol and the LDA: 6 changes are off by 10%, 17% and 16% of their mean size (mark 20%); the sign is right in 6, 6 and 6 of 6 (mark 100%). That passes.", "Undoped oxides' lattice constants at room temperature, in r²SCAN+rVV10, PBEsol and the LDA: 12 values are off by a mean 0.2%, 0.3% and 1.2%, or with signs −0.2%, −0.3% and −1.2% (mark 0.5%). That passes.", "Undoped oxides' optical permittivity, which for the first method is PBEsol's on its structure, in r²SCAN+rVV10, PBEsol and the LDA: 7 values are off by a mean 15%, 16% and 15%, or with signs 15%, 16% and 15% (mark 10%). That misses.", "Undoped oxides' gaps, mostly optical ones, in HSE06, the dielectric-dependent hybrid, r²SCAN+rVV10, PBEsol and the LDA: 18 values are off by a mean 8%, 6%, 29%, 42% and 40%, or with signs −2.6%, 3.0%, −29%, −42% and −40% (mark 10%); 11 changes are off by 38%, 20%, 38%, 48% and 43% of their mean size (mark 50%); the sign is right in 10, 11, 10, 9 and 10 of 11 (mark 80%). That passes.", "Undoped rutile TiO₂ is much too soft here. Its permittivity in r²SCAN+rVV10 is about 270 along a and 440 along c, against a measured 90 and 167 at room temperature, and 115 and 251 at 4 K (Samara and Peercy). So it probably turns polar too readily with strain or dopants. In PBEsol even the stress-free crystal distorts, by its vibration at (½, ½, ¼), which the real one doesn't.", "A ferroelectric cell's permittivity is that of one frozen domain. So a dopant or strain that makes it more polar can lower it here, and yet raise it at room temperature, by bringing the Curie point nearer. No such permittivity has a check against measurements.", "A finer k-mesh moved a soft mode's force constant by up to 0.1 eV/Å² in rutile, anatase and SrTiO₃, which is about 3% of a permittivity of 100, and 30% of one of 1,000. Equivalent axes can differ by as much. Four cases were repeated whole on finer meshes, which moved their gaps by under 1%.", "In the first 63 repeats in Quantum ESPRESSO, with other potentials, PBEsol's 1/ε differed by a median 3%. Soft crystals differed more: KTaO₃'s permittivity was about 330 here and 2,500 there, and BaO's 109 and 75.", "A doped cell is one arrangement, and not an average over them. So the arrangement, and the cell's shape, can decide the sign of a change, and of a trend with the share.", "The learned potential slightly favours polar forms. Of the first 135 cells that were searched again from another seed, two ended lower, by 1 and 4 meV per formula unit. "], "doubts": ["Some of these results are doubtful; see the notes after them."], "static_permittivity_normal_to_the_film": {"r²SCAN+rVV10": 176, "PBEsol": 132, "LDA": 206}, "static_permittivity_along_a_b_c": {"r²SCAN+rVV10": [332, 201, 236], "PBEsol": [167, 111, 221], "LDA": [255, 184, 220]}, "mean_static_permittivity": {"r²SCAN+rVV10": 256, "PBEsol": 166, "LDA": 220}, "principal_static_permittivities": {"r²SCAN+rVV10": [149, 187, 433], "PBEsol": [110, 165, 225], "LDA": [161, 220, 279]}, "optical_permittivity_along_a_b_c": {"PBEsol on the r²SCAN+rVV10 structure": [6.45, 6.45, 7.48], "PBEsol": [6.32, 6.32, 7.4], "LDA": [6.51, 6.51, 7.54]}, "normal to the film": {"static_permittivity's_numerical_range": {"r²SCAN+rVV10": [158, 207], "PBEsol": [124, 143], "LDA": [179, 257]}, "permittivity_between_fields_of_±1_MV_per_cm": {"r²SCAN+rVV10": 162, "PBEsol": 179, "LDA": 153}, "polarisation_gained_in_each_field_uC_per_cm2": {"r²SCAN+rVV10": [10.54, 17.94], "PBEsol": [9.29, 22.14], "LDA": [10.12, 16.77]}, "energy_stored_in_each_field_J_per_cm3": {"r²SCAN+rVV10": [4.77, 4.7], "PBEsol": [4.35, 4.44], "LDA": [4.47, 4.58]}}, "soft_mode_along_a_b_c_per_cm": {"r²SCAN+rVV10": [31, 31, 31], "PBEsol": [42, 42, 71], "LDA": [35, 35, 74]}, "its_share_of_the_ions'_permittivity": {"r²SCAN+rVV10": [0.72, 0.39, 0.12], "PBEsol": [0.48, 0.1, 0.55], "LDA": [0.62, 0.14, 0.51]}, "the_cell's_lowest_and_highest_optical_vibration_per_cm": {"PBEsol": [42, 822]}, "gap_eV": {"r²SCAN+rVV10": 2.36, "PBEsol": 2.02, "LDA": 1.96, "HSE06": 3.54, "dielectric-dependent hybrid": 3.32}, "dielectric-dependent_hybrid's_share_of_exact_exchange": 0.147, "space_group": {"r²SCAN+rVV10": "P1, with a polar distortion", "PBEsol": "P1, with a polar distortion", "LDA": "P1, with a polar distortion"}, "a_b_c_A": {"r²SCAN+rVV10": [4.606, 4.605, 3.016], "PBEsol": [4.617, 4.614, 3.008], "LDA": [4.578, 4.576, 2.987]}, "angles_deg": {"r²SCAN+rVV10": [90.0, 90.0, 92.0], "PBEsol": [90.0, 90.0, 92.0], "LDA": [90.0, 90.0, 92.0]}, "volume_per_formula_unit_A3": {"r²SCAN+rVV10": 31.97, "PBEsol": 32.02, "LDA": 31.27}, "mean_polar_shift_of_Ti_along_a_b_c_A": {"r²SCAN+rVV10": [0.046, -0.024, -0.045], "PBEsol": [0.067, -0.027, -0.057], "LDA": [0.046, -0.027, -0.05]}, "polarisation_of_the_ions'_shifts_by_formal_charges_uC_per_cm2": {"r²SCAN+rVV10": 10.7, "PBEsol": 15.3, "LDA": 12.2}, "as_a_film": {"normal_along_a_b_c": [0.71, 0.71, 0.0], "mean_stress_in_the_plane_GPa": {"r²SCAN+rVV10": 9.5, "PBEsol": 8.4, "LDA": 9.9}, "energy_over_the_stress-free_cell_meV_per_formula_unit": {"r²SCAN+rVV10": 41.4, "PBEsol": 36.7, "LDA": 42.2}}, "what_explains_them_in_r²SCAN+rVV10": {"by_element": {"Ti": {"mean_bond_A": 1.961, "shortest_bond_A": 1.828, "coordination": 5.7, "largest_shift_A": 0.18, "mean_PBEsol_born_charge_along_a_b_c_e": [5.83, 5.84, 6.86]}, "Al": {"mean_bond_A": 1.938, "shortest_bond_A": 1.898, "coordination": 5.9, "largest_shift_A": 0.01, "mean_PBEsol_born_charge_along_a_b_c_e": [3.58, 3.61, 4.24]}, "Ta": {"mean_bond_A": 1.987, "shortest_bond_A": 1.964, "coordination": 6.0, "largest_shift_A": 0.04, "mean_PBEsol_born_charge_along_a_b_c_e": [7.16, 7.09, 8.51]}, "O": {"largest_shift_A": 0.05, "mean_PBEsol_born_charge_along_a_b_c_e": [-2.86, -2.86, -3.37]}}, "framework's_bonds": {"ideal": 48, "lost": 0, "new": 0}, "valence_edge": {"over_the_mean_potential_at_the_oxygen_cores_eV": 122.74, "elements'_shares": {"O": 0.99}}, "conduction_edge": {"over_the_mean_potential_at_the_oxygen_cores_eV": 125.1, "elements'_shares": {"Ti": 0.93}}}, "changes": {"from": "rutile TiO₂ with 1 Al for Ti and 1 Ta for Ti in 8 formula units, in the lowest arrangement found, as a (110) film at 0% biaxial strain", "1000 over the static permittivity normal to the film": {"r²SCAN+rVV10": -1.3, "PBEsol": 0.6, "LDA": -2.2, "methods_agree_on_the_sign": "no"}, "1000 over the mean static permittivity": {"r²SCAN+rVV10": -5.5, "PBEsol": -2.4, "LDA": -4.9, "methods_agree_on_the_sign": "yes"}, "the permittivity between fields of ±1 MV/cm normal to the film": {"r²SCAN+rVV10": -41.0, "PBEsol": 20.0, "LDA": -34.0, "methods_agree_on_the_sign": "no"}, "the gap, in eV": {"r²SCAN+rVV10": 0.01, "PBEsol": 0.03, "LDA": 0.02, "HSE06": -0.02, "dielectric-dependent hybrid": -0.01, "methods_agree_on_the_sign": "too close to tell"}}, "r²SCAN+rVV10_structure": {"cell_A": [[4.526, 4.525, -0.001], [4.684, -4.684, 0.0], [-4.604, 0.081, -6.032]], "fractional_positions": {"Ti": "0.3745 0.9003 0.7512; 0.8927 0.3711 0.7655; 0.2500 0.2635 0.4966; 0.6234 0.1346 0.2552; 0.0074 0.9944 0.0205; 0.5036 0.5117 0.9923", "Al": "0.1242 0.6221 0.2499", "Ta": "0.7508 0.7470 0.5033", "O": "0.3740 0.1798 0.7491; 0.3742 0.5657 0.7487; 0.0537 0.7441 0.4908; 0.4358 0.7439 0.4907; 0.1231 0.3166 0.2490; 0.1227 0.9260 0.2481; 0.1961 0.5001 0.0064; 0.8723 0.0689 0.7445; 0.8749 0.6766 0.7498; 0.5529 0.2475 0.4973; 0.9433 0.2486 0.4998; 0.6245 0.4248 0.2492; 0.3023 0.9978 0.9955; 0.6911 0.9969 0.9941; 0.6229 0.8173 0.2463; 0.8093 0.5007 0.0061"}}, "notes_on_the_results": {"doubts": ["The dopants have one of several orientations to the film, the same at every strain. In the stress-free cell, PBEsol's permittivity is 145 normal to this plane, and 105 to 145 over the planes that are equivalent without dopants or distortions.", "In r²SCAN+rVV10, PBEsol and the LDA a field of 1 MV/cm seems to switch the cell to another polarisation or form, which may even lie slightly lower, so the permittivity between the fields includes that jump, and may not be reversible.", "In r²SCAN+rVV10, PBEsol and the LDA the cell is polar, so its permittivity may be a frozen ferroelectric's, and far from that at room temperature."]}, "run_times": ["a search with the learned potential PET-MAD, 2 runs (24 atoms): 97 to 122 s each on 16 vCPUs (AMD EPYC).", "PBEsol relaxation in VASP, 6 runs (24 atoms): 290 to 777 s each on 16 vCPUs (AMD EPYC).", "PBEsol forces on displaced atoms in VASP, 20 runs (24 atoms): 672 to 1,168 s each on 16 vCPUs (AMD EPYC, Intel Xeon).", "r²SCAN+rVV10 relaxation in VASP, 2 runs (24 atoms): 976 to 1,053 s each on 16 vCPUs (Intel Xeon).", "PBEsol permittivity and Born charges by perturbation theory in VASP, 3 runs (24 atoms): 1,003 to 1,475 s each on 16 vCPUs (AMD EPYC, Intel Xeon).", "r²SCAN+rVV10 forces on displaced atoms in VASP, 13 runs (24 atoms): 692 to 1,490 s each on 16 vCPUs (AMD EPYC, Intel Xeon).", "r²SCAN+rVV10 relaxation under constant forces in VASP, 7 runs (24 atoms): 649 to 2,971 s each on 16 vCPUs (AMD EPYC).", "r²SCAN+rVV10 levels on a fine mesh in VASP (24 atoms): 417 s on 16 vCPUs (Intel Xeon).", "PBEsol relaxation under constant forces in VASP, 2 runs (24 atoms): 319 to 1,247 s each on 16 vCPUs (AMD EPYC, Intel Xeon).", "PBEsol levels on a fine mesh in VASP, 3 runs (24 atoms): 244 to 266 s each on 16 vCPUs (AMD EPYC).", "LDA relaxation in VASP, 2 runs (24 atoms): 286 to 485 s each on 16 vCPUs (AMD EPYC, Intel Xeon).", "LDA forces on displaced atoms in VASP, 6 runs (24 atoms): 232 to 1,027 s each on 16 vCPUs (AMD EPYC, Intel Xeon).", "LDA permittivity and Born charges by perturbation theory in VASP (24 atoms): 919 s on 16 vCPUs (AMD EPYC).", "LDA relaxation under constant forces in VASP, 2 runs (24 atoms): 304 to 781 s each on 16 vCPUs (AMD EPYC, Intel Xeon).", "LDA levels on a fine mesh in VASP (24 atoms): 307 s on 16 vCPUs (AMD EPYC).", "HSE06 single point in VASP, 2 runs (24 atoms): 856 to 1,073 s each on 32 vCPUs (AMD EPYC).", "dielectric-dependent hybrid single point in VASP (24 atoms): 903 s on 32 vCPUs (AMD EPYC)."]}